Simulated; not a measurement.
{"formula": "SnF4", "space_group": "I4/mmm", "property": "phonon spectrum", "method": {"name": "harmonic phonons by finite displacements in r²SCAN+rVV10", "program": "The DFT code for the forces and phonopy 4.13 for the interpolation, with our own scripts for the force constants and sums", "known_error": "In our tests of r²SCAN on insulators without moments, the highest optical frequency at Γ, without any longitudinal shift, was typically 1.3% from the measured one (91 crystals) and the entropy at 298 K 1.2% (62), with nine in ten within about 6 and 4%, but one soft polar mode was 30% too low."}, "notes": ["The force constants are from frozen waves at 21 distinct wavevectors, on a superlattice that is at least 22 Å across.", "The LO–TO splitting is from Born charges and ε∞ found by perturbation theory with r²SCAN.", "The optical frequencies at Γ are without the shift of the longitudinal modes.", "The sums over the modes are given whether or not the crystal survives to each temperature, and leave out anharmonicity and thermal expansion.", "An instability between the calculated wavevectors could be missed, as could a weak one to a uniform strain.", "The Debye temperature is that of a Debye spectrum with the same mean frequency, and can lie far from the usual one, which rests on the sound waves.", "The dispersion's lines are in the reciprocal axes of the conventional cell, and run from Γ up to the wave that doubles the primitive cell. A point with * is interpolated, which is least sure for the lowest branches, and can make a real mode imaginary. At ζ = 0 the longitudinal modes have their shift for that direction.", "Wavevectors q are in the reciprocal axes of the conventional cell.", "The values leave out spin–orbit coupling.", "The remaining notes are on the crystal's structure and ground state.", "The gap of a halide in r²SCAN+rVV10 is typically 25 to 35% too narrow, by our tests."], "caution": "The crystal's structure or ground state is in some doubt; see the notes after the results.", "values": {"has_imaginary_modes": false, "highest_frequency_cm-1": 726, "optical_frequencies_at_gamma_cm-1": [140, 140, 180, 180, 199, 222, 228, 228, 550, 550, 599, 676], "highest_longitudinal_frequency_at_gamma_cm-1": 726, "frequencies_at_zone_boundary_cm-1": {"q = (0, 0, 1)": [53, 53, 94, 148, 148, 151, 151, 195, 232, 232, 252, 550, 550, 628, 699], "q = (1/2, 0, 1/2)": [62, 81, 120, 157, 160, 184, 187, 210, 233, 256, 302, 533, 550, 639, 686], "q = (1/2, 1/2, 0)": [104, 107, 111, 112, 148, 219, 220, 224, 269, 290, 301, 486, 545, 659, 681]}, "dispersion_cm-1": {"(ζ, 0, 0)": {"ζ = 0": [0, 0, 0, 140, 177, 180, 199, 222, 228, 228, 254, 550, 599, 651, 676], "ζ = 1/4": [37, 42, 143, 149, 158, 176, 186, 218, 219, 253, 270, 550, 582, 642, 677], "ζ = 1/2": [58, 79, 110, 157, 166, 193, 201, 205, 213, 265, 298, 541, 549, 639, 682], "ζ = 3/4": [59, 93, 120, 154, 154, 163, 173, 203, 225, 251, 260, 535, 550, 639, 692], "ζ = 1": [53, 53, 94, 148, 148, 151, 151, 195, 232, 232, 252, 550, 550, 628, 699]}, "(ζ, ζ, 0)": {"ζ = 0": [0, 0, 0, 140, 177, 180, 199, 222, 228, 228, 254, 550, 599, 651, 676], "ζ = 1/8*": [31, 74, 85, 152, 174, 175, 187, 214, 225, 248, 258, 542, 592, 652, 676], "ζ = 1/4": [60, 115, 142, 154, 157, 184, 201, 206, 224, 270, 271, 520, 573, 656, 678], "ζ = 3/8*": [86, 115, 117, 145, 145, 203, 220, 221, 249, 285, 290, 497, 554, 659, 680], "ζ = 1/2": [104, 107, 111, 112, 148, 219, 220, 224, 269, 290, 301, 486, 545, 659, 681]}, "(0, 0, ζ)": {"ζ = 0": [0, 0, 0, 140, 140, 180, 180, 199, 228, 228, 267, 550, 550, 599, 726], "ζ = 1/4*": [22, 22, 37, 141, 141, 175, 175, 198, 230, 230, 265, 550, 550, 603, 722], "ζ = 1/2": [40, 40, 67, 142, 142, 165, 165, 197, 231, 231, 259, 550, 550, 611, 714], "ζ = 3/4*": [51, 51, 86, 145, 145, 156, 156, 196, 232, 232, 254, 550, 550, 622, 704], "ζ = 1": [53, 53, 94, 148, 148, 151, 151, 195, 232, 232, 252, 550, 550, 628, 699]}}, "density_of_states": {"bin_width_cm-1": 40, "percent_of_modes": [0, 5, 10, 14, 15, 13, 10, 5, 0, 0, 0, 0, 2, 10, 1, 2, 5, 6, 0]}, "mean_frequency_cm-1": 291, "mean_frequency_by_element_cm-1": {"Sn": 217, "F": 310}, "debye_temperature_of_the_mean_frequency_K": 558, "widest_gap_cm-1": 184, "branch_groups": [{"branches": 11, "range_cm-1": [0, 302], "kinetic_energy_percent": {"F": 76, "Sn": 24}}, {"branches": 3, "range_cm-1": [486, 659], "kinetic_energy_percent": {"F": 97}}, {"branches": 1, "range_cm-1": [676, 726], "kinetic_energy_percent": {"F": 77, "Sn": 23}}], "zero_point_energy_meV_per_atom": 54.1, "vibrational_free_energy_meV_per_atom": {"50 K": 54, "100 K": 52, "200 K": 39, "298 K": 17, "600 K": -87, "1000 K": -282}, "vibrational_entropy_J_per_K_mol_atoms": {"50 K": 1.9, "100 K": 7.2, "200 K": 17.1, "298 K": 24.8, "600 K": 40.4, "1000 K": 52.7}, "isochoric_heat_capacity_J_per_K_mol_atoms": {"50 K": 4.4, "100 K": 11.1, "200 K": 17.5, "298 K": 20.5, "600 K": 23.6, "1000 K": 24.4}, "isochoric_specific_heat_at_298_K_J_per_g_K": 0.527, "mean_on_site_force_constant_N_per_m": {"Sn": 537, "F": 152}, "rms_displacement_along_one_axis_at_298_K_Å": {"Sn": 0.077, "F": 0.117}, "rms_displacement_along_one_axis_at_0_K_Å": {"Sn": 0.033, "F": 0.066}, "rms_displacement_by_axis_at_298_K_Å": {"Sn": {"c": 0.093, "perpendicular to c": 0.068}, "F": {"c": 0.118, "perpendicular to c": 0.116}}}, "measured": ["Measured: standard entropy 115 J/(mol K) (298.15 K)."], "structure": {"cell": {"a": 4.062, "c": 7.67}, "sites": [["Sn", "2a", 0, 0, 0], ["F", "4c", 0, 0.5, 0], ["F", "4e", 0, 0, 0.2462]], "relaxed_in": "r²SCAN+rVV10", "starting_structure": "a measured one from the Crystallography Open Database"}, "ground_state": {"method": "r²SCAN+rVV10", "program": "dft", "energy_above_hull_meV_per_atom": 0, "magnetic_order": "none"}, "notes_on_the_results": {"notes": ["The zone's boundary is listed only where a wave doubles the cell. The softest mode there has 84% of its kinetic energy on Sn and 16% on F, and moves the atoms mostly perpendicular to c. Sn moves furthest.", "The remaining notes are on the crystal's structure and ground state.", "Learned potentials relaxed some other structures of this formula and put them higher, and DFT didn't calculate them, so one may still be lower."]}, "run_times": {"this_property": ["r²SCAN+rVV10 single point, 37 runs: from 6 s (5 atoms, 128 k-points) to 22 s (20 atoms, 32 k-points) on 4 vCPUs (AMD EPYC), summing to 8.7 min.", "r²SCAN+rVV10 single point, 56 runs (40 atoms, 16 k-points): 11 to 18 s each on 16 vCPUs (AMD EPYC), summing to 13 min.", "r²SCAN DFPT permittivity and Born charges with their ground state (5 atoms, 128 k-points, further k-points of its own for the field's response): 8 s on 4 vCPUs (AMD EPYC).", "phonopy, phonon spectrum and thermal properties from given force constants (5 atoms): 3 s on 4 vCPUs (AMD EPYC).", "phonopy, phonon density of states from given force constants (5 atoms): 3 s on 4 vCPUs (AMD EPYC).", "phonopy, phonon dispersion from given force constants (5 atoms): 1 s on 4 vCPUs (AMD EPYC).", "Together these used 4.0 vCPU-hours."]}}